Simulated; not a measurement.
{"formula": "Y2CrS4", "space_group": "Pca2_1", "property": "altermagnetism and spin splitting", "method": {"name": "r²SCAN", "program": "dft", "known_error": "Its classing of a given order agreed with a second analysis for all 137 antiferromagnets in our tests, and r²SCAN overstated the largest splitting by 40% in the one metal that we set against photoemission (Yang et al., arXiv:2405.12575)."}, "notes": ["These values belong to the calculated collinear order, which may well not be the real one, and another order would have others.", "The remaining notes are on the crystal's structure and ground state.", "r²SCAN can choose the wrong magnetic order, or give one to a crystal that really has none.", "r²SCAN puts the magnetic metals Cr, Fe and Co too low in energy beside many of their compounds, so this crystal's energy above the hull may be too high."], "caution": "The crystal's structure or ground state is in some doubt; see the notes after the results.", "structure": {"cell": {"a": 12.625, "b": 7.542, "c": 12.552}, "sites": [["Y", "4a", 0.1083, 0.112, 0], ["Y", "4a", 0.1277, 0.6136, 0.3606], ["Y", "4a", 0.1359, 0.3628, 0.6917], ["Y", "4a", 0.135, 0.863, 0.6953], ["Cr", "4a", 0.1113, 0.6124, 0.9922], ["Cr", "4a", 0.127, 0.1148, 0.3643], ["S", "4a", 0.0083, 0.1145, 0.8078], ["S", "4a", 0.0265, 0.6129, 0.5548], ["S", "4a", 0.0288, 0.6155, 0.8173], ["S", "4a", 0.0524, 0.1149, 0.5466], ["S", "4a", 0.2086, 0.1115, 0.189], ["S", "4a", 0.2108, 0.6137, 0.1623], ["S", "4a", 0.2251, 0.8505, 0.9157], ["S", "4a", 0.2408, 0.3476, 0.9084]], "relaxed_in": "r²SCAN", "starting_structure": "a calculated one from the Materials Project"}, "values": {"is_altermagnet": true, "largest_spin_moment_within_a_sphere_μB": 3.42, "wave_type": "d", "mean_splitting_in_the_top_1_eV_of_filled_states_eV": 0.003, "mean_splitting_in_the_bottom_1_eV_of_empty_states_eV": 0.006, "largest_splitting_in_those_filled_states_eV": 0.028, "is_clearly_below_other_sorts_of_order": false, "best_other_order_less_best_altermagnet_meV_per_magnetic_atom": 0.8}, "ground_state": {"method": "r²SCAN", "program": "dft", "energy_above_hull_meV_per_atom": 28, "magnetic_order": "antiferromagnetic"}, "notes_on_the_results": {"notes": ["In the calculated order, spins are opposed in all of the Cr1–Cr2 pairs at 3.98 Å and in none at 5.25 Å. An element's sites are numbered as they come in the structure. The real crystal's pattern can be another.", "It is an altermagnet, of d-wave type. No translation or inversion takes one spin's atoms to the other's, but a glide reflection does. So the two spins' bands are split, with a sign that changes across two surfaces through Γ. Of the orders that were searched, the best that isn't an altermagnet lies 2.2 meV per Cr higher. An order that alternates from cell to cell is no altermagnet. For each of the 7 distinct ways to double the cell, the one that is most like this order was also run, with no atom moved from this order's own relaxed structure. The lowest of those, which alternates across the (001) planes, lies within 1 meV per Cr of it, which is too close to rank. The energy that is given for the best other order counts the lowest of the doubled cells too.", "The splittings leave out spin–orbit coupling, and are between each band and the same band of the other spin at its k-point. A mean splitting is over a mesh of 251 k-points that is skewed to keep off the planes where symmetry allows no splitting. The largest splitting found in the top 1 eV of the filled states is 0.028 eV, between −0.44 and −0.41 eV from the valence top, at a point near k = (0.29, 0.47, 0.07). Bands are paired in order of energy, which understates a splitting where they cross. Here k is in the reciprocal axes of the conventional cell.", "The remaining notes are on the crystal's structure and ground state.", "Without a U, the gap in r²SCAN of a compound with moments on an open d shell can be several times too narrow."]}, "run_times": {"this_property": ["r²SCAN single point with band energies (56 atoms, 45 k-points, bands at 125 k-points, spin-polarised): 8.2 min on 16 vCPUs (AMD EPYC).", "r²SCAN single point, 8 runs (spin-polarised): from 44 s (56 atoms, 16 k-points) to 5.4 min (112 atoms, 8 k-points) on 16 vCPUs, summing to 20 min.", "Together these used 7.4 vCPU-hours."]}}